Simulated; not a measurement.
{"material": "amorphous SiO₂/largely crystalline HfO₂ with an oxide layer of 50% Al and 50% Ta", "family": "dipole layers between amorphous silica and largely crystalline hafnia", "design": {"dopant": "Ta", "codopant": "Al", "share": 50}, "added_cations_1e14_per_cm2": {"Al": 3.63, "Ta": 3.63}, "method": "Learned potentials made this structure. NEP89 quenched the two films, and PET-MAD relaxed them, and then, with every mass set to 25 u, melted the middle of the stack at 5000 K, held it at 3200 K for 4.5 ps, cooled it to 1400 K in 9 ps and then to 100 K, and relaxed it. r²SCAN at 500 eV (PAW, Γ point, dipole correction) then relaxed it for up to 12 steps, towards 0.12 eV/Å. Atoms tagged 0 stayed where the potentials put them, and those tagged 2 moved as one body. The undoped stacks' and crystalline oxides' values were calculated beforehand in the DFT code, with the same PAW files. A threshold shift is the vacuum step of a blank, which is the same stack with a layer of HfO₂, less this stack's.", "check_against_measurements": "This method missed its check: for six elements, differences between mean shifts were 0.32 V off, where 0.25 was allowed and predicting no change gives 0.44. That supports a large change's direction, and not its size. The other quantities are unchecked. Measured with Al alone, in other stacks: +40 mV for each 10¹⁴/cm² (Suarez-Segovia et al., IEEE Electron Device Letters), and +0.12 V for 0.56 nm of its oxide (Zheng et al., IEEE Transactions on Electron Devices, 2022).", "limits": "There is no silicon channel, gate metal or fixed charge, and the layer was put at the interface by hand. The potentials have no explicit long-range electrostatics. PET-MAD's energies favour large dipoles more than r²SCAN's do, so it probably exaggerates differences between layers. The slab's free faces can set its gap. The melt's height is fixed by an assumed volume for each oxide, which the added thickness mostly repeats.", "note": "This is one small glass. Its step scatters from glass to glass by 0.6 to 1.2 V, depending on the layer, so only the mean of many is a prediction. A state's shares are as the DFT code divides it among the atoms, and another division would give other shares.", "zero_of_the_shifts": "The blank only adds HfO₂ to HfO₂, which should shift nothing, yet its vacuum step lies 0.26 ± 0.05 V from that of the stack with no layer, for an unknown cause. So the zero of these shifts is unsure by about that much, and those from the blank were mostly more negative than the measured ones.", "threshold_shift_of_all_cells_V": {"mean": 0.101, "standard_error": 0.066, "cells": 125, "mean_from_the_stack_with_no_layer": 0.368}, "r2SCAN": {"vacuum_step_hafnia_less_silica_eV": -2.194, "slab_gap_eV": 3.904, "highest_filled_state_shares": {"O": 0.95, "Si": 0.04, "Hf": 0.0, "Al": 0.01, "Ta": 0.0}, "lowest_empty_state_shares": {"O": 0.35, "Si": 0.0, "Hf": 0.14, "Al": 0.0, "Ta": 0.5}, "threshold_shift_V": 1.167, "largest_force_left_eV_per_angstrom": 0.181, "dopants": {"Al": {"effective_coordination_number": 4.09, "oxygen_bond_angstrom": 1.796, "share_of_its_oxygens_on_Si": 0.31, "share_of_its_oxygens_on_Hf": 0.5}, "Ta": {"effective_coordination_number": 4.96, "oxygen_bond_angstrom": 1.931, "share_of_its_oxygens_on_Si": 0.15, "share_of_its_oxygens_on_Hf": 0.65}}, "Si_O_Si_bridges": 43, "oxygens_on_one_Si": 10, "O_O_bonds": 0}, "structure_from_the_learned_potentials": {"cell_angstrom": [10.5, 10.5, 29.0], "elements": "O Si O Si O O O O O O Si O Si O O O O Si O Si O O O Si O O Si O O O O Si Si Si O O Si O Si O O O O O O O Si Si Si O Si O Si Si O Si O O O O Si O Si Si O O O O O O Si O O Hf O O O O O O O Hf O O Hf O O Hf Hf Hf Hf O O O O O Hf O O O O O Hf O Hf Hf Hf O Hf O Hf Hf O O O Hf O Hf Hf O O O O Hf O O O O O O Hf O O Hf O O Hf O O Hf Hf O O O O O Al Al Al Ta O O O O O O Ta O O O O O Ta Al O O O Ta", "tags": "100011000101101101011011100110011111000111001110001001111000010000000100112112122211122211122211212112212121122112112112212212222112221121122211111111111111111111111111", "positions_angstrom": [[0.262, 2.142, 13.257], [8.499, 0.38, 6.55], [6.005, 5.307, 8.142], [9.253, 5.872, 7.085], [5.852, 2.38, 11.835], [7.088, 3.583, 9.888], [2.183, 1.842, 8.331], [8.112, 10.235, 7.993], [0.698, 2.908, 6.41], [6.059, 9.088, 9.538], [9.8, 2.844, 7.258], [9.351, 5.882, 10.671], [0.986, 1.767, 9.503], [5.594, 0.103, 7.524], [1.561, 7.661, 14.52], [8.449, 2.06, 11.752], [1.512, 9.627, 7.999], [6.48, 8.561, 11.029], [10.091, 1.973, 8.594], [9.202, 7.309, 9.912], [4.536, 3.956, 10.108], [7.318, 10.379, 5.538], [6.875, 1.021, 9.813], [6.041, 6.145, 12.895], [6.252, 9.83, 12.034], [7.854, 5.862, 6.253], [1.434, 7.113, 6.236], [9.748, 8.964, 14.285], [2.512, 8.577, 10.008], [1.994, 0.681, 5.97], [9.397, 4.352, 7.624], [8.47, 8.684, 15.261], [9.246, 2.668, 13.057], [0.386, 8.156, 13.449], [7.067, 8.982, 14.53], [0.978, 0.311, 10.29], [5.011, 2.874, 6.335], [5.503, 6.865, 6.035], [4.252, 7.87, 6.043], [7.998, 8.066, 10.709], [7.646, 5.995, 12.761], [1.136, 2.862, 10.658], [9.069, 6.907, 8.349], [4.816, 9.271, 5.327], [10.437, 8.328, 10.053], [1.08, 9.048, 12.285], [4.652, 3.496, 11.704], [2.5, 8.381, 8.391], [2.096, 2.129, 6.726], [8.59, 2.023, 6.528], [1.122, 9.244, 10.653], [5.71, 4.23, 5.754], [5.738, 3.947, 9.018], [9.149, 5.731, 12.27], [9.467, 4.246, 12.752], [7.128, 2.238, 10.83], [10.194, 6.843, 12.841], [1.685, 7.072, 7.855], [0.053, 6.23, 6.117], [9.991, 10.393, 6.244], [1.025, 9.971, 6.469], [3.352, 2.804, 12.302], [6.66, 10.376, 8.706], [6.28, 5.552, 6.541], [3.852, 8.416, 7.51], [5.303, 1.534, 5.453], [3.381, 3.003, 6.301], [5.571, 2.79, 7.88], [1.128, 8.597, 5.641], [8.322, 2.395, 14.412], [5.718, 0.02, 5.901], [2.946, 6.941, 5.55], [8.367, 0.045, 19.909], [3.942, 1.706, 15.959], [6.499, 9.242, 21.853], [8.186, 5.746, 19.94], [7.768, 4.579, 15.996], [6.496, 3.996, 21.855], [1.333, 2.673, 19.663], [8.249, 3.669, 23.665], [8.249, 8.921, 23.666], [4.747, 5.11, 22.148], [1.278, 7.757, 19.924], [4.819, 2.616, 19.031], [10.048, 1.634, 19.523], [9.998, 9.244, 21.85], [1.255, 1.227, 23.613], [8.247, 10.358, 22.14], [6.325, 6.489, 19.495], [3.03, 1.31, 19.554], [5.667, 10.092, 13.868], [10.001, 1.269, 21.659], [4.749, 1.227, 23.612], [2.995, 3.997, 21.855], [3.063, 4.893, 18.229], [5.689, 1.436, 14.811], [4.749, 10.357, 22.141], [3.357, 6.421, 15.548], [1.246, 3.667, 23.673], [9.69, 8.204, 18.55], [5.691, 5.665, 17.636], [6.498, 6.52, 21.663], [2.997, 7.773, 23.245], [10.102, 5.405, 17.818], [2.997, 2.52, 23.24], [1.196, 4.027, 18.081], [9.998, 2.523, 23.241], [1.17, 0.161, 20.062], [1.187, 9.202, 18.519], [1.243, 8.92, 23.667], [1.248, 5.108, 22.148], [10.054, 6.495, 19.571], [7.332, 2.226, 17.365], [3.0, 1.274, 21.653], [8.32, 2.604, 19.782], [2.937, 6.58, 19.457], [4.744, 3.667, 23.669], [4.958, 9.361, 18.285], [0.907, 1.206, 16.306], [10.001, 3.992, 21.854], [8.241, 1.23, 23.61], [10.408, 2.561, 17.464], [1.254, 6.48, 23.617], [1.247, 10.36, 22.14], [4.809, 5.198, 19.995], [3.002, 6.523, 21.66], [2.996, 9.248, 21.858], [9.997, 6.519, 21.663], [8.25, 6.479, 23.618], [6.574, 0.066, 18.111], [6.618, 1.618, 19.463], [6.496, 1.27, 21.654], [4.749, 8.917, 23.666], [6.499, 7.771, 23.245], [2.481, 1.82, 17.524], [4.621, 7.754, 19.54], [9.998, 7.776, 23.242], [1.172, 5.268, 19.916], [4.904, 0.255, 20.03], [6.496, 2.522, 23.238], [8.25, 5.109, 22.145], [4.748, 6.477, 23.622], [1.525, 9.716, 16.399], [3.05, 9.975, 18.738], [5.787, 6.382, 14.464], [7.017, 8.187, 18.608], [5.126, 6.396, 16.048], [1.598, 3.019, 12.349], [4.706, 4.218, 18.188], [1.682, 5.456, 14.853], [4.19, 10.342, 16.552], [4.846, 8.045, 16.65], [8.526, 9.884, 16.376], [8.46, 7.305, 16.071], [10.382, 5.605, 15.166], [10.191, 0.165, 18.038], [3.041, 8.481, 15.789], [2.303, 1.524, 14.959], [5.176, 4.826, 12.502], [3.936, 9.161, 14.259], [1.836, 4.088, 16.103], [5.683, 7.345, 11.808], [8.324, 9.553, 18.227], [9.089, 5.698, 16.301], [2.407, 7.68, 17.674], [5.051, 3.42, 16.441], [1.767, 4.604, 13.257], [6.99, 2.913, 15.766]]}, "structure_after_r2SCAN": {"cell_angstrom": [10.5, 10.5, 29.0], "elements": "O Si O Si O O O O O O Si O Si O O O O Si O Si O O O Si O O Si O O O O Si Si Si O O Si O Si O O O O O O O Si Si Si O Si O Si Si O Si O O O O Si O Si Si O O O O O O Si O O Hf O O O O O O O Hf O O Hf O O Hf Hf Hf Hf O O O O O Hf O O O O O Hf O Hf Hf Hf O Hf O Hf Hf O O O Hf O Hf Hf O O O O Hf O O O O O O Hf O O Hf O O Hf O O Hf Hf O O O O O Al Al Al Ta O O O O O O Ta O O O O O Ta Al O O O Ta", "tags": "100011000101101101011011100110011111000111001110001001111000010000000100112112122211122211122211212112212121122112112112212212222112221121122211111111111111111111111111", "positions_angstrom": [[0.23, 2.067, 13.447], [8.499, 0.38, 6.55], [6.005, 5.307, 8.142], [9.253, 5.872, 7.085], [6.01, 2.426, 11.806], [7.138, 3.593, 9.825], [2.183, 1.842, 8.331], [8.112, 10.235, 7.993], [0.698, 2.908, 6.41], [6.085, 9.08, 9.51], [9.8, 2.844, 7.258], [9.392, 5.846, 10.533], [0.988, 1.754, 9.498], [5.594, 0.103, 7.524], [1.355, 7.748, 14.322], [8.582, 2.02, 11.622], [1.512, 9.627, 7.999], [6.508, 8.563, 10.989], [10.091, 1.973, 8.594], [9.218, 7.32, 9.88], [4.577, 3.975, 10.129], [7.318, 10.379, 5.538], [6.88, 1.013, 9.808], [6.078, 6.134, 12.69], [6.229, 9.767, 12.056], [7.854, 5.862, 6.253], [1.434, 7.113, 6.236], [9.503, 9.14, 13.658], [2.562, 8.585, 9.992], [1.994, 0.681, 5.97], [9.397, 4.352, 7.624], [8.456, 8.972, 14.891], [9.279, 2.67, 12.949], [0.237, 8.212, 13.182], [6.915, 9.366, 14.617], [0.951, 0.288, 10.222], [5.011, 2.874, 6.335], [5.503, 6.865, 6.035], [4.252, 7.87, 6.043], [8.06, 8.098, 10.726], [7.638, 5.73, 12.52], [1.155, 2.723, 10.769], [9.069, 6.907, 8.349], [4.816, 9.271, 5.327], [10.477, 8.299, 9.996], [1.138, 9.052, 12.161], [4.745, 3.462, 11.688], [2.5, 8.381, 8.391], [2.096, 2.129, 6.726], [8.59, 2.023, 6.528], [1.15, 9.242, 10.549], [5.71, 4.23, 5.754], [5.738, 3.947, 9.018], [9.179, 5.633, 12.101], [9.654, 4.187, 12.57], [7.229, 2.251, 10.749], [10.138, 6.806, 12.71], [1.685, 7.072, 7.855], [0.053, 6.23, 6.117], [9.991, 10.393, 6.244], [1.025, 9.971, 6.469], [3.511, 2.626, 12.216], [6.66, 10.376, 8.706], [6.28, 5.552, 6.541], [3.852, 8.416, 7.51], [5.303, 1.534, 5.453], [3.381, 3.003, 6.301], [5.571, 2.79, 7.88], [1.128, 8.597, 5.641], [8.303, 2.531, 14.232], [5.718, 0.02, 5.901], [2.946, 6.941, 5.55], [8.554, 0.435, 19.455], [3.931, 2.295, 15.549], [6.674, 9.657, 21.344], [8.35, 6.196, 19.449], [7.868, 4.944, 15.534], [6.672, 4.41, 21.345], [1.468, 3.094, 19.163], [8.425, 4.084, 23.156], [8.424, 9.336, 23.157], [4.922, 5.524, 21.639], [1.443, 8.207, 19.472], [4.904, 3.03, 18.566], [10.194, 2.046, 19.047], [10.173, 9.658, 21.341], [1.431, 1.642, 23.104], [8.423, 10.773, 21.631], [6.484, 6.953, 18.992], [3.178, 1.651, 19.0], [5.568, 10.478, 13.789], [10.176, 1.684, 21.15], [4.925, 1.642, 23.103], [3.17, 4.411, 21.346], [3.196, 5.344, 17.751], [5.685, 1.982, 14.416], [4.925, 10.772, 21.632], [3.407, 6.662, 15.01], [1.421, 4.082, 23.164], [9.836, 8.609, 18.106], [5.832, 6.101, 17.206], [6.674, 6.934, 21.154], [3.173, 8.188, 22.735], [10.249, 5.739, 17.408], [3.173, 2.935, 22.731], [1.362, 4.376, 17.593], [10.174, 2.938, 22.732], [1.36, 0.57, 19.549], [1.299, 9.619, 18.026], [1.419, 9.335, 23.158], [1.423, 5.523, 21.638], [10.231, 6.902, 19.084], [7.254, 2.772, 17.049], [3.176, 1.688, 21.144], [8.483, 2.994, 19.299], [3.074, 7.022, 18.983], [4.919, 4.082, 23.159], [5.139, 9.797, 17.68], [0.852, 1.556, 15.62], [10.176, 4.407, 21.345], [8.416, 1.645, 23.101], [10.567, 2.962, 16.867], [1.43, 6.895, 23.108], [1.422, 10.774, 21.63], [4.983, 5.607, 19.507], [3.178, 6.938, 21.151], [3.172, 9.662, 21.349], [10.173, 6.934, 21.154], [8.425, 6.894, 23.109], [6.818, 0.485, 17.611], [6.743, 2.039, 18.964], [6.672, 1.685, 21.145], [4.925, 9.332, 23.157], [6.674, 8.186, 22.736], [2.536, 2.093, 17.052], [4.769, 8.177, 19.002], [10.174, 8.19, 22.733], [1.354, 5.687, 19.447], [5.061, 0.645, 19.48], [6.671, 2.937, 22.729], [8.425, 5.524, 21.636], [4.924, 6.891, 23.113], [1.559, 10.068, 15.853], [3.209, 10.296, 18.152], [5.946, 6.668, 14.181], [7.153, 8.592, 18.0], [5.131, 6.734, 15.664], [1.771, 2.816, 12.424], [4.835, 4.673, 17.8], [1.811, 5.549, 14.422], [4.587, 10.955, 16.047], [4.7, 8.383, 16.2], [8.88, 10.201, 15.891], [8.704, 7.573, 15.618], [10.549, 5.456, 14.888], [10.31, 0.598, 17.579], [2.88, 8.646, 15.328], [2.404, 1.88, 14.415], [5.136, 4.802, 12.556], [3.811, 9.504, 13.944], [2.26, 4.246, 15.663], [5.723, 7.239, 11.543], [8.502, 9.984, 17.747], [9.238, 5.948, 15.901], [2.342, 7.971, 17.181], [5.088, 3.978, 16.01], [1.904, 4.558, 12.917], [6.963, 3.347, 15.393]]}, "run_times": ["melt and quench of 2 cells with the learned potential PET-MAD, 64 runs (168 atoms): 2,241 to 5,120 s each on 4 vCPUs (AMD EPYC, Intel Xeon).", "r²SCAN relaxation, 128 runs (168 atoms): 85 to 1,260 s each on 16 vCPUs (AMD EPYC, Intel Xeon).", "HSE06 single point, 3 runs (168 atoms): 426 to 1,190 s each on 16 vCPUs (AMD EPYC, Intel Xeon)."]}